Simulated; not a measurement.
{"formula": "Cs2Li2NiF6", "space_group": "C2/m", "property": "orbital make-up of the electronic states", "method": {"name": "r²SCAN+U (U = 2.4 eV on Ni), with Löwdin's projections of the states", "program": "our DFT code", "known_error": "In our tests on eleven compounds of Cr to Ni, VASP's U, which acts on other orbitals than our DFT code's, gave the d states 1 to 9 points more of the valence edge, in one made the lowest empty state another band's, and moved the d states' centre up by up to 0.4 eV and the anion's p down by up to 0.6 in the five where those were compared, while another choice of orbitals often changes a share by 10 to 60% of itself."}, "notes": ["Our DFT code projects the states on free atoms' orbitals, made orthogonal by Löwdin's method, and our own script averages over energy, so counts and shares are approximate.", "A shell's centre is the mean energy of the middle 80% of its filled states, over all its element's atoms, and its marks are the means around their 10% and 90% points. Its count includes its share of the bonds, so a formally empty shell has one too.", "What a shell has below the lowest energy that is counted, as in the 2s bands of N, O and F, is left out, so its count can be short.", "Energies are from the valence-band top, and states are counted down to −12 eV, or −17 for Cs 5p. A shell may have gaps between its marks, so its centre is a mean and needn't be a level. Weight in a distant band can pull a mark far out, and the centre too.", "The U lowers the filled states of the shell that it acts on and raises the empty ones, so these figures depend on its size.", "The shares of the highest filled and the lowest empty state are means over any states that are degenerate with them. Those within 0.3 eV can differ, since a flatter band nearby can outweigh that state.", "The rest of the states lies in shells that aren't named, such as most elements' outer s, or in no orbital, as between the atoms. Most metals' empty p shells aren't projected on, so their neighbours' counts and shares take in part of that weight.", "The empty d shell of Cs isn't projected on, so the other atoms' shares take in part of that weight.", "These states are calculated without spin–orbit coupling, which would split Cs 5p.", "The remaining notes are on the crystal's structure and ground state.", "In our tests on five chlorides and bromides, the gap in r²SCAN with a U was up to 1.5 eV too narrow. We have tested no fluoride, whose gap may be several eV too narrow.", "r²SCAN+U can choose the wrong magnetic order, or give one to a crystal that really has none."], "caution": "The crystal's structure or ground state is in some doubt; see the notes after the results.", "structure": {"cell": {"a": 10.398, "b": 6.013, "c": 7.163, "beta": 133.24}, "sites": [["Cs", "4i", 0.228, 0, 0.7203], ["Li", "4i", 0.4934, 0, 0.3265], ["Ni", "2a", 0, 0, 0], ["F", "4i", 0.3005, 0, 0.3071], ["F", "8j", 0.0055, 0.2344, 0.8071]], "relaxed_in": "r²SCAN+U (U = 2.4 eV on Ni)", "starting_structure": "a calculated one from the Alexandria database"}, "values": {"filled_shells": {"Cs 5p": {"electrons_per_atom": 5.9, "centre_eV": -5.2, "lower_mark_eV": -6.0, "upper_mark_eV": -3.1}, "Ni 3d": {"electrons_per_atom": 8.1, "centre_eV": -1.64, "lower_mark_eV": -4.2, "upper_mark_eV": -0.1}, "F 2p": {"electrons_per_atom": 5.8, "centre_eV": -1.94, "lower_mark_eV": -3.6, "upper_mark_eV": -0.9}}, "shares_within_0.3_eV_of_the_valence_band_top_percent": {"Ni 3d": 59, "F 2p": 39, "the rest": 2}, "shares_within_0.3_eV_of_the_conduction_band_bottom_percent": {"Ni 3d": 90, "F 2p": 6, "the rest": 4}, "shares_of_the_highest_filled_state_percent": {"Ni 3d": 66, "F 2p": 31, "the rest": 3}, "shares_of_the_lowest_empty_state_percent": {"Ni 3d": 89, "F 2p": 4, "the rest": 7}, "other_spins_edge_below_the_valence_band_top_eV": 0.13, "other_spins_edge_above_the_conduction_band_bottom_eV": 1.94, "top_and_bottom_have_opposite_spins": false}, "ground_state": {"method": "r²SCAN+U", "program": "our DFT code", "energy_above_hull_meV_per_atom": 64, "magnetic_order": "ferromagnetic", "kind_of_order_is_decided_in_this_method": false}, "notes_on_the_results": {"notes": ["The highest energy at which Cs 5p holds most of the states is −4.53 eV, with no empty range between that and the next filled states.", "The remaining notes are on the crystal's structure and ground state.", "The magnetic order is undecided, since the lowest states are too close to rank with confidence.", "The gap depends on the order: in r²SCAN+U and on the same k-points, another state, with opposed spins and no net moment, has a gap that is 0.09 eV wider."]}, "run_times": {"this_property": ["Our DFT code, r²SCAN+U single point with density of states (11 atoms, 6×6×6 k-mesh, 12×12×12 k-mesh for the density of states, spin-polarised): 83 s on 16 vCPUs (Intel Xeon)."]}}